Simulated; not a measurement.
{"material": "amorphous SiO₂/largely crystalline HfO₂ with an oxide layer of 50% In and 50% Zr", "family": "dipole layers between amorphous silica and largely crystalline hafnia", "design": {"dopant": "Zr", "codopant": "In", "share": 50}, "added_cations_1e14_per_cm2": {"In": 3.63, "Zr": 3.63}, "method": "Learned potentials made this structure. NEP89 quenched the two films, and PET-MAD relaxed them, and then, with every mass set to 25 u, melted the middle of the stack at 5000 K, held it at 3200 K for 4.5 ps, cooled it to 1400 K in 9 ps and then to 100 K, and relaxed it. r²SCAN at 500 eV (PAW, Γ point, dipole correction) then relaxed it for up to 12 steps, towards 0.12 eV/Å. Atoms tagged 0 stayed where the potentials put them, and those tagged 2 moved as one body. The undoped stacks' and crystalline oxides' values were calculated beforehand in the DFT code, with the same PAW files. A threshold shift is the vacuum step of a blank, which is the same stack with a layer of HfO₂, less this stack's.", "check_against_measurements": "This method missed its check: for six elements, differences between mean shifts were 0.32 V off, where 0.25 was allowed and predicting no change gives 0.44. That supports a large change's direction, and not its size. The other quantities are unchecked. No measured shift was compared for In. No measured shift was compared for Zr.", "limits": "There is no silicon channel, gate metal or fixed charge, and the layer was put at the interface by hand. The potentials have no explicit long-range electrostatics. PET-MAD's energies favour large dipoles more than r²SCAN's do, so it probably exaggerates differences between layers. The slab's free faces can set its gap. The melt's height is fixed by an assumed volume for each oxide, which the added thickness mostly repeats.", "note": "This is one small glass. Its step scatters from glass to glass by 0.6 to 1.2 V, depending on the layer, so only the mean of many is a prediction. A state's shares are as the DFT code divides it among the atoms, and another division would give other shares.", "zero_of_the_shifts": "The blank only adds HfO₂ to HfO₂, which should shift nothing, yet its vacuum step lies 0.26 ± 0.05 V from that of the stack with no layer, for an unknown cause. So the zero of these shifts is unsure by about that much, and those from the blank were mostly more negative than the measured ones. This layer's mean shift is negative from the blank and positive from the stack with no layer, so the calculation doesn't show which way it moves a threshold.", "threshold_shift_of_all_cells_V": {"mean": -0.121, "standard_error": 0.066, "cells": 128, "mean_from_the_stack_with_no_layer": 0.144}, "r2SCAN": {"vacuum_step_hafnia_less_silica_eV": -1.013, "slab_gap_eV": 2.161, "highest_filled_state_shares": {"O": 0.95, "Si": 0.0, "Hf": 0.05, "In": 0.0, "Zr": 0.0}, "lowest_empty_state_shares": {"O": 0.49, "Si": 0.04, "Hf": 0.01, "In": 0.46, "Zr": 0.01}, "threshold_shift_V": -0.282, "largest_force_left_eV_per_angstrom": 0.312, "dopants": {"In": {"effective_coordination_number": 5.2, "oxygen_bond_angstrom": 2.149, "share_of_its_oxygens_on_Si": 0.53, "share_of_its_oxygens_on_Hf": 0.53}, "Zr": {"effective_coordination_number": 5.63, "oxygen_bond_angstrom": 2.088, "share_of_its_oxygens_on_Si": 0.32, "share_of_its_oxygens_on_Hf": 0.64}}, "Si_O_Si_bridges": 39, "oxygens_on_one_Si": 18, "O_O_bonds": 0}, "structure_from_the_learned_potentials": {"cell_angstrom": [10.5, 10.5, 29.0], "elements": "O O Si O O O O Si O O O Si O O O Si O Si Si O O O O O O O Si O Si Si O O O Si O O Si O Si O Si O O O O Si O O Si O Si O O O O Si O O Si O O Si Si O O Si Si O Si Si O O O O Hf O O O O O O O O O Hf Hf O Hf Hf O O Hf O Hf O O O Hf O Hf Hf O O O O O O Hf Hf O O O Hf Hf O O Hf O Hf O O Hf O O O Hf O O O O Hf Hf O Hf O O O Hf O O O O Hf Hf In O O In O O In Zr Zr O O O O O In O O Zr Zr O O O", "tags": "1000100110000110010010110010011010101111100110011111001110000100111100112212111222122212111221121121212122212211121212112222122111122211211121211111111111111111111111", "positions_angstrom": [[6.3, 9.381, 9.837], [10.329, 9.98, 5.496], [3.38, 1.358, 6.199], [6.757, 5.049, 8.393], [0.683, 9.316, 10.026], [6.169, 8.656, 5.696], [4.841, 9.188, 7.878], [3.24, 9.88, 11.688], [3.767, 10.388, 14.8], [3.032, 5.545, 5.271], [8.821, 7.913, 5.572], [7.364, 7.682, 6.24], [7.902, 3.769, 6.424], [8.017, 7.693, 10.53], [2.523, 2.469, 10.065], [0.332, 0.782, 6.315], [10.494, 8.426, 7.604], [3.86, 2.23, 9.242], [10.331, 9.633, 8.694], [9.469, 2.91, 8.42], [8.916, 4.421, 10.712], [4.723, 3.605, 9.02], [5.69, 5.071, 10.955], [4.92, 1.043, 9.722], [10.488, 4.592, 6.716], [1.016, 7.548, 5.306], [8.786, 3.051, 9.903], [3.54, 8.05, 5.934], [9.413, 3.357, 6.86], [4.454, 5.242, 12.053], [9.827, 2.287, 13.326], [0.295, 0.471, 7.918], [9.532, 1.855, 10.79], [10.304, 8.426, 5.974], [4.493, 9.42, 12.549], [1.853, 0.997, 5.879], [0.757, 8.34, 11.331], [4.296, 6.554, 12.97], [0.394, 2.062, 14.567], [2.764, 0.875, 12.139], [7.059, 8.686, 14.711], [9.912, 2.078, 5.992], [6.963, 6.157, 5.936], [5.525, 2.088, 14.637], [1.086, 4.823, 9.276], [3.625, 4.202, 6.037], [1.872, 6.428, 7.437], [2.03, 8.86, 12.209], [7.606, 8.62, 9.27], [3.08, 5.091, 11.175], [6.106, 4.184, 9.627], [7.89, 7.621, 15.598], [3.558, 1.579, 7.806], [3.666, 2.724, 5.348], [1.67, 2.73, 13.732], [4.88, 9.954, 9.333], [3.53, 9.503, 10.132], [4.324, 0.111, 5.732], [2.386, 6.914, 5.953], [5.187, 4.408, 6.405], [7.48, 7.823, 7.839], [8.422, 7.77, 12.104], [4.714, 9.126, 6.277], [2.556, 3.998, 7.261], [7.445, 8.607, 13.11], [1.506, 5.273, 10.788], [6.106, 3.538, 14.086], [9.887, 8.514, 12.167], [6.7, 4.818, 6.782], [1.29, 4.928, 7.672], [7.137, 2.908, 9.844], [8.761, 9.748, 9.072], [6.553, 5.621, 23.664], [1.303, 8.375, 21.904], [3.049, 2.765, 17.796], [1.295, 5.647, 21.713], [9.348, 4.994, 14.746], [2.984, 1.936, 16.022], [4.751, 3.973, 13.143], [4.807, 8.376, 21.892], [4.806, 0.401, 21.707], [6.554, 0.37, 23.66], [8.317, 4.139, 17.761], [3.051, 5.622, 23.658], [10.056, 9.494, 22.202], [8.302, 1.658, 23.297], [3.142, 4.484, 20.145], [8.302, 6.906, 23.294], [1.284, 0.388, 19.498], [6.455, 1.602, 19.757], [1.216, 1.359, 17.722], [4.803, 1.659, 23.291], [4.802, 3.125, 21.902], [4.814, 0.285, 19.3], [6.585, 9.613, 20.097], [10.053, 8.059, 23.729], [3.027, 6.167, 18.313], [8.316, 0.452, 19.506], [6.551, 8.062, 23.716], [4.757, 5.616, 19.324], [4.803, 6.911, 23.286], [9.452, 6.399, 17.65], [6.551, 2.812, 23.726], [7.084, 10.268, 15.104], [1.299, 3.122, 21.901], [10.05, 5.617, 23.664], [8.309, 8.371, 21.904], [10.07, 2.759, 17.858], [10.048, 4.241, 22.194], [10.05, 2.81, 23.722], [1.34, 3.92, 18.046], [10.039, 4.545, 19.959], [8.316, 5.521, 19.396], [3.05, 4.243, 22.194], [10.107, 9.656, 20.08], [3.056, 8.061, 23.715], [9.974, 8.172, 18.51], [10.056, 0.369, 23.673], [5.343, 0.258, 16.044], [4.719, 4.038, 18.011], [3.051, 2.811, 23.721], [3.056, 9.494, 22.19], [8.309, 0.396, 21.716], [4.804, 5.646, 21.709], [4.902, 7.662, 19.241], [1.301, 1.658, 23.293], [3.058, 0.37, 23.658], [5.483, 8.354, 15.107], [8.202, 1.708, 17.894], [8.468, 9.476, 18.096], [3.835, 8.249, 14.037], [6.553, 4.243, 22.196], [8.3, 3.118, 21.902], [1.3, 6.908, 23.293], [5.145, 1.653, 17.558], [6.595, 4.415, 19.972], [8.3, 5.646, 21.712], [1.441, 5.354, 19.512], [0.713, 0.499, 14.819], [3.005, 9.65, 20.05], [1.299, 0.4, 21.712], [8.353, 7.464, 19.668], [6.56, 9.494, 22.191], [6.757, 8.204, 18.558], [1.13, 2.247, 11.57], [8.512, 6.286, 12.642], [2.37, 8.381, 15.392], [2.896, 8.193, 18.471], [10.311, 2.715, 15.906], [1.084, 9.343, 17.868], [8.127, 1.216, 12.543], [8.162, 5.652, 16.088], [9.193, 4.466, 12.763], [3.168, 1.61, 19.432], [6.654, 6.188, 18.101], [1.025, 6.81, 10.945], [6.548, 4.543, 15.264], [5.954, 9.796, 17.69], [3.528, 1.882, 13.937], [0.702, 4.352, 11.866], [10.08, 1.634, 19.624], [2.051, 10.275, 16.135], [6.558, 2.982, 18.32], [7.381, 3.306, 13.064], [3.611, 10.05, 17.529], [0.993, 7.262, 19.454]]}, "structure_after_r2SCAN": {"cell_angstrom": [10.5, 10.5, 29.0], "elements": "O O Si O O O O Si O O O Si O O O Si O Si Si O O O O O O O Si O Si Si O O O Si O O Si O Si O Si O O O O Si O O Si O Si O O O O Si O O Si O O Si Si O O Si Si O Si Si O O O O Hf O O O O O O O O O Hf Hf O Hf Hf O O Hf O Hf O O O Hf O Hf Hf O O O O O O Hf Hf O O O Hf Hf O O Hf O Hf O O Hf O O O Hf O O O O Hf Hf O Hf O O O Hf O O O O Hf Hf In O O In O O In Zr Zr O O O O O In O O Zr Zr O O O", "tags": "1000100110000110010010110010011010101111100110011111001110000100111100112212111222122212111221121121212122212211121212112222122111122211211121211111111111111111111111", "positions_angstrom": [[6.328, 9.256, 9.882], [10.329, 9.98, 5.496], [3.38, 1.358, 6.199], [6.757, 5.049, 8.393], [0.716, 9.254, 9.976], [6.169, 8.656, 5.696], [4.841, 9.188, 7.878], [3.38, 9.755, 11.714], [4.379, 10.297, 14.578], [3.032, 5.545, 5.271], [8.821, 7.913, 5.572], [7.364, 7.682, 6.24], [7.902, 3.769, 6.424], [8.132, 7.481, 10.357], [2.625, 2.413, 10.034], [0.332, 0.782, 6.315], [10.494, 8.426, 7.604], [3.966, 2.174, 9.213], [10.331, 9.633, 8.694], [9.469, 2.91, 8.42], [9.172, 4.216, 10.656], [4.723, 3.605, 9.02], [5.911, 5.039, 10.938], [5.042, 0.996, 9.649], [10.488, 4.592, 6.716], [1.016, 7.548, 5.306], [8.774, 2.87, 9.908], [3.54, 8.05, 5.934], [9.413, 3.357, 6.86], [4.798, 5.131, 12.126], [10.507, 2.054, 13.185], [0.295, 0.471, 7.918], [9.268, 1.568, 10.822], [10.304, 8.426, 5.974], [4.59, 8.995, 12.405], [1.853, 0.997, 5.879], [0.916, 8.286, 11.255], [4.802, 6.344, 13.173], [1.055, 2.028, 14.512], [3.29, 0.836, 12.134], [7.795, 8.742, 14.426], [9.912, 2.078, 5.992], [6.963, 6.157, 5.936], [6.24, 1.951, 14.506], [1.277, 4.824, 9.302], [3.625, 4.202, 6.037], [1.872, 6.428, 7.437], [1.969, 9.077, 12.192], [7.644, 8.562, 9.26], [3.372, 5.007, 11.322], [6.147, 4.151, 9.586], [8.59, 7.684, 15.348], [3.558, 1.579, 7.806], [3.666, 2.724, 5.348], [2.312, 2.784, 13.742], [4.944, 9.893, 9.335], [3.583, 9.484, 10.126], [4.324, 0.111, 5.732], [2.386, 6.914, 5.953], [5.187, 4.408, 6.405], [7.48, 7.823, 7.839], [8.553, 7.475, 11.905], [4.714, 9.126, 6.277], [2.556, 3.998, 7.261], [7.598, 8.392, 12.84], [1.831, 5.243, 10.772], [6.692, 3.445, 14.002], [10.022, 8.176, 12.06], [6.7, 4.818, 6.782], [1.29, 4.928, 7.672], [7.136, 2.88, 9.81], [8.77, 9.724, 9.112], [7.568, 5.396, 23.323], [2.318, 8.15, 21.562], [4.093, 2.758, 17.756], [2.31, 5.422, 21.371], [10.058, 4.987, 14.484], [4.01, 1.804, 15.921], [5.259, 3.79, 13.112], [5.822, 8.152, 21.551], [5.821, 0.177, 21.366], [7.569, 0.146, 23.318], [9.214, 4.082, 17.469], [4.066, 5.397, 23.317], [11.071, 9.27, 21.86], [9.317, 1.433, 22.955], [4.155, 4.228, 19.743], [9.317, 6.682, 22.953], [2.269, 0.246, 19.263], [7.465, 1.45, 19.549], [2.155, 1.325, 17.514], [5.818, 1.434, 22.949], [5.817, 2.9, 21.56], [5.799, 0.132, 19.088], [7.585, 9.431, 19.731], [11.068, 7.834, 23.387], [4.022, 6.033, 18.073], [9.308, 0.311, 19.227], [7.566, 7.837, 23.374], [5.781, 5.558, 18.999], [5.818, 6.687, 22.944], [10.329, 6.371, 17.224], [7.566, 2.587, 23.384], [8.109, 10.372, 14.38], [2.314, 2.898, 21.56], [11.065, 5.393, 23.323], [9.324, 8.147, 21.562], [11.028, 2.756, 17.785], [11.063, 4.016, 21.853], [11.065, 2.585, 23.38], [2.346, 3.855, 17.717], [11.006, 4.346, 19.521], [9.277, 5.428, 19.099], [4.065, 4.018, 21.853], [11.067, 9.48, 19.769], [4.072, 7.836, 23.374], [10.927, 8.073, 18.173], [11.072, 0.144, 23.332], [5.945, 0.29, 15.894], [5.769, 4.002, 17.71], [4.066, 2.586, 23.38], [4.071, 9.269, 21.849], [9.324, 0.171, 21.375], [5.819, 5.422, 21.367], [5.877, 7.622, 18.705], [2.316, 1.433, 22.952], [4.073, 0.145, 23.316], [6.279, 8.696, 15.074], [9.207, 1.648, 17.71], [9.476, 9.415, 17.725], [4.602, 8.121, 14.153], [7.568, 4.018, 21.854], [9.315, 2.893, 21.56], [2.315, 6.684, 22.951], [6.025, 1.614, 17.468], [7.592, 4.31, 19.669], [9.316, 5.421, 21.371], [2.45, 5.227, 19.208], [1.46, 0.485, 14.743], [3.998, 9.444, 19.706], [2.314, 0.175, 21.371], [9.294, 7.374, 19.282], [7.575, 9.269, 21.849], [7.752, 8.172, 18.093], [1.641, 2.237, 11.729], [8.518, 6.023, 12.532], [3.325, 8.208, 15.646], [3.848, 8.066, 17.96], [10.956, 2.714, 15.787], [2.018, 9.322, 17.659], [8.657, 1.074, 12.751], [8.924, 5.63, 15.888], [9.57, 4.387, 12.628], [4.114, 1.457, 19.26], [7.625, 6.1, 17.775], [1.468, 6.811, 10.932], [7.227, 4.5, 15.066], [6.998, 9.877, 17.325], [4.158, 1.839, 13.809], [1.013, 4.306, 11.83], [11.065, 1.5, 19.434], [2.835, 10.371, 16.048], [7.553, 2.838, 18.123], [7.93, 3.055, 12.987], [4.561, 10.039, 17.277], [1.925, 7.092, 19.043]]}, "run_times": ["melt and quench of 2 cells with the learned potential PET-MAD, 64 runs (166 atoms): 2,356 to 4,833 s each on 4 vCPUs (AMD EPYC, Intel Xeon).", "r²SCAN relaxation, 128 runs (166 atoms): 92 to 1,070 s each on 16 vCPUs (AMD EPYC, Intel Xeon).", "HSE06 single point, 4 runs (166 atoms): 469 to 972 s each on 16 vCPUs (AMD EPYC, Intel Xeon)."]}